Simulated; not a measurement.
{"formula": "LaPd2In3", "space_group": "P6/mmm", "property": "electric field gradients and quadrupole couplings", "method": {"name": "r²SCAN", "program": "our DFT code", "known_error": "In our tests on 74 crystals, 83 quadrupole couplings of various elements lay typically 10% from the measured ones, and within 25% four times in five, though small ones can be far off."}, "notes": ["The gradients are for atoms at rest. Vzz is the tensor's principal value of largest size. A coupling is the size of eQVzz/h, for the isotope's tabulated quadrupole moment Q (Stone, IAEA, INDC(NDS)-0833, 2021).", "Spin–orbit coupling is left out, which can move the gradients at and beside In. In our tests it moved some heavy elements' by next to nothing, and Bi's in Bi₂Se₃ by over half.", "The gradient at Pd is what is left of large parts that cancel. In our repeats of gradients over 0.3 × 10²¹ V/m² that passed our other checks, our DFT code's and VASP's sizes differed by over a quarter at 3 of 36 sites of Pd and 12 of 55 of Pt."], "caution": "Some of these results are doubtful; see the notes after them.", "structure": {"cell": {"a": 5.852, "c": 4.48}, "sites": [["La", "1a", 0, 0, 0], ["Pd", "2c", "1/3", "2/3", 0], ["In", "3g", 0.5, 0, 0.5]], "relaxed_in": "r²SCAN", "starting_structure": "a calculated one from the Alexandria database"}, "values": {"sites": {"La": {"Vzz_1e21_V_per_m2": 8.32, "asymmetry": 0.0, "isotope": "139La", "quadrupole_coupling_size_MHz": 41.4, "highest_NQR_line_MHz": 8.88}, "Pd": {"Vzz_1e21_V_per_m2": -1.09, "asymmetry": 0.0, "isotope": "105Pd", "quadrupole_coupling_size_MHz": 17.4, "highest_NQR_line_MHz": 5.22}, "In": {"Vzz_1e21_V_per_m2": -9.69, "asymmetry": 0.07, "Vzz_axis": "along c", "isotope": "115In", "quadrupole_coupling_size_MHz": 181, "highest_NQR_line_MHz": 30.1}}}, "ground_state": {"method": "r²SCAN", "program": "our DFT code", "energy_above_hull_meV_per_atom": 35, "magnetic_order": "none"}, "notes_on_the_results": {"notes": ["By Löwdin's projections, In's p orbital along the axis of Vzz holds 0.86 electrons, and the two across it 0.72 each on average. These counts move charge from anions to cations, so they compare only between sites with like neighbours, and to about 0.03 electron. In our tests an imbalance of under 0.2 electron followed the gradient poorly.", "At La and Pd, a coarser mesh of k-points may change the gradient by up to a quarter, or by 0.04 × 10²¹ V/m² where it is small."]}, "run_times": {"this_property": ["Our DFT code, r²SCAN single point with electric field gradients, 2 runs (6 atoms): 22 s (1,694 k-points) and 36 s (3,528 k-points) on 4 vCPUs (AMD EPYC).", "Our DFT code, r²SCAN single point (6 atoms, 891 k-points): 17 s on 4 vCPUs (AMD EPYC).", "Together these used 5.0 vCPU-minutes."]}}